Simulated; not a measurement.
{"formula": "Sr3Ag4Ga2", "space_group": "C2/m", "property": "plasma frequency and Fermi velocity", "method": {"name": "r²SCAN", "program": "The DFT code and BoltzTraP2 26.3.1", "known_error": "In our tests on 28 metals, its plasma frequencies missed the measured ones by 13% in the median and were mostly too high, most of all in the magnets Fe and FeSn, at 1.7 and 2.6 times the measured."}, "notes": ["BoltzTraP2 interpolated the bands from 746 irreducible k-points. The sums over the Fermi surface are at 300 K, without spin–orbit coupling. The plasma frequency is Drude's, unscreened. All electrons are taken to have one mean free path λ, which isn't calculated. Correlations that make electrons heavier are left out."], "values": {"plasma_frequency_eV": 3.08, "rms_fermi_velocity_1e5_m_per_s": 4.08, "resistivity_times_mean_free_path_1e-16_ohm_m2": 23.8, "lowest_plasma_frequency_eV": 2.32, "highest_plasma_frequency_eV": 3.76, "resistivity_times_mean_free_path_along_best_axis_1e-16_ohm_m2": 16.9, "resistivity_times_mean_free_path_along_worst_axis_1e-16_ohm_m2": 39.1}, "structure": {"cell": {"a": 11.321, "b": 4.749, "c": 9.12, "beta": 109.78}, "sites": [["Sr", "2a", 0, 0, 0], ["Sr", "4i", 0.3624, 0, 0.3112], ["Ag", "4i", 0.1058, 0, 0.4217], ["Ag", "4i", 0.2769, 0, 0.9277], ["Ga", "4i", 0.3411, 0, 0.671]], "relaxed_in": "r²SCAN", "starting_structure": "a calculated one from the Alexandria database"}, "ground_state": {"method": "r²SCAN", "program": "dft", "energy_above_hull_meV_per_atom": 63, "magnetic_order": "none"}, "notes_on_the_results": {"notes": ["The plasma frequency is 3.76 eV along b, 3.00 at 9° from the normal to the ab plane and 2.32 at 9° from a, with a root mean square of 3.08. On their own k-mesh, these sums have 0.56 states per eV and atom at the Fermi level.", "The resistivity times λ is 16.9 × 10⁻¹⁶ Ω m² along b, 24.0 at 5° from c and 39.1 at 5° from the normal to the bc plane, with a harmonic mean of 23.8."]}, "run_times": {"this_property": ["r²SCAN single point with band energies, 5 runs (9 atoms, 240 k-points): from 12 s (bands at 104 k-points) to 29 s (bands at 746 k-points) on 16 vCPUs (AMD EPYC), summing to 96 s.", "BoltzTraP2, band interpolation and Boltzmann transport, 3 runs (9 atoms, 6 bands): from 3 s (104 irreducible k-points) to 6 s (746 irreducible k-points) on 4 vCPUs (AMD EPYC), summing to 12 s.", "Together these used 26 vCPU-minutes."]}}